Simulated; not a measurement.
{"formula": "Cu2ZrTe3", "space_group": "C2/m", "property": "point defect", "of": {"defect": "Sb on Te's site", "site": ["Te", "4i", 0.2499, 0, 0.2204]}, "method": {"name": "HSE06 supercell at one k-point, with the atoms held where r²SCAN+rVV10 left them after a search in PBEsol, and corrected for its size", "program": "VASP 6.6.1, with our DFT code for the band gap and the permittivities, and pydefect 0.10.1 for the correction", "known_error": "Only two deep acceptors' levels were checked, which were 0.06 and 0.13 eV deeper than measured; those tests had no host whose gap r²SCAN closes."}, "notes": ["A shallow level's depth isn't the hybrid's own, since the model takes its mass and permittivity from the study in r²SCAN.", "The remaining notes are on the crystal's structure and ground state.", "r²SCAN+rVV10 puts Cu's and Ag's filled d levels too high, so such a compound's gap is typically 0.6 to 1.1 eV too narrow, and can close."], "caution": "Some of these results are doubtful; see the notes after them.", "structure": {"cell": {"a": 20.375, "b": 4.062, "c": 7.289, "beta": 98.83}, "sites": [["Cu", "4i", 0.0487, 0, 0.1482], ["Cu", "4i", 0.2857, 0, 0.576], ["Zr", "4i", 0.3539, 0, 0.9493], ["Te", "4i", 0.079, 0, 0.8171], ["Te", "4i", 0.2499, 0, 0.2204], ["Te", "4i", 0.4154, 0, 0.6372]], "relaxed_in": "r²SCAN+rVV10", "starting_structure": "a calculated one from the Materials Project"}, "values": {"host_band_gap_eV": 0.3, "stable_charges": [0, -1], "transition_levels": [{"charges": "0/-1", "above_valence_band_eV": 0.02, "below_conduction_band_eV": 0.28, "kind": "shallow acceptor"}]}, "ground_state": {"method": "r²SCAN+rVV10", "program": "our DFT code", "energy_above_hull_meV_per_atom": 0, "magnetic_order": "none"}, "notes_on_the_results": {"notes": ["Charges from +1 to −1 were calculated, in a supercell of 48 atoms whose images lie 10.9 Å apart. There, at one mean-value k-point, away from Γ, VASP relaxed ten defect structures with PBEsol, and then, with r²SCAN+rVV10, the best at each charge that the defect held. A relaxation stops, often at its first step in the second functional, once it is predicted to gain under 4 meV more in the first or 8 meV in the second, and that gain is counted. One that runs out of steps may have up to 50 meV left. The size correction (after Kumagai and Oba) uses a static permittivity of 11 to 21 by axis, from our DFT code's perturbation theory with r²SCAN. That functional gives this crystal next to no gap, so the permittivity is a rough one, from a coarse k-mesh that avoids the points of high symmetry, and with the response to a field in HSE06. Of three sites it is on the one that is lowest at a charge of −1, by 0.43 and 0.48 eV in PBEsol. Its other charges were started only there, and on another site its levels may differ.", "VASP then ran HSE06 on two of the defect's structures and on the perfect cell, with the atoms held. Those are the states that were stable in r²SCAN or might become so, and the hybrid hasn't tested any other charge. The valence-band top is the perfect cell's highest level, moved by r²SCAN's step from its k-point to the true top, and the gap of 0.3 eV is HSE06's by our DFT code. Spin–orbit coupling is left out, and may narrow that gap by up to a few tenths of an eV.", "As the Fermi level rises through the gap, the defect's charge goes from 0 to −1. (0/−1) is shallow: no deeper state of its hole was found, and a hydrogen-like model with a calculated band mass of 0.3 free-electron masses binds it by roughly 0.019 eV. No positive state was found to be stable in the gap.", "Counting from the valence-band top, the study from r²SCAN+rVV10's energies, in the same gap, has (0/−1) shallow, about 0.019 eV from the valence-band top by a hydrogen-like model.", "At a charge of −1, it has 3 Cu at 2.58 to 2.64 Å and 3 Zr at 3.03 Å, where Te had 3 Cu at 2.58 to 2.68 Å and 3 Zr at 3.05 to 3.11 Å.", "With so narrow a gap in r²SCAN the bands are far from parabolic, so the band mass is rough, and so is a shallow level's depth. Only the nearest neighbours are listed, so longer bonds may be left out.", "In r²SCAN+rVV10 the crystal's bands meet or nearly do, so its step to the valence-band top is rough."]}, "run_times": {"this_property": ["Our DFT code, r²SCAN single point (12 atoms, 36 k-points): 10 s on 4 vCPUs (AMD EPYC).", "Our DFT code, r²SCAN single point (12 atoms, 360 k-points): 16 s on 16 vCPUs (AMD EPYC).", "Our DFT code, r²SCAN single point with band energies, 3 runs (12 atoms, 160 k-points): from 10 s (bands at 21 k-points) to 22 s (bands at 233 k-points) on 16 vCPUs (AMD EPYC), summing to 43 s.", "Our DFT code, r²SCAN single point with band energies (12 atoms, 80 k-points, bands at 4 k-points): 20 s on 4 vCPUs (AMD EPYC).", "Our DFT code, HSE06 single point with band energies, 4 runs (12 atoms, 64 k-points): from 6.2 min (bands at 3 k-points) to 8.2 min (bands at 11 k-points) on 16 vCPUs (AMD EPYC), summing to 30 min.", "Our DFT code, HSE06 single point (12 atoms, 64 k-points): 3.6 min on 16 vCPUs (AMD EPYC).", "Our DFT code, r²SCAN DFPT permittivity and Born charges with their ground state, stopped by an error (12 atoms, 36 k-points): 4.5 min on 16 vCPUs (AMD EPYC).", "Our DFT code, HSE06 DFPT permittivity and Born charges with their ground state (12 atoms, 36 k-points): 46 min on 32 vCPUs (AMD EPYC).", "Our DFT code, r²SCAN DFPT Γ-point phonons with their ground state (12 atoms, 36 k-points): 19 min on 16 vCPUs (AMD EPYC).", "pydefect, finite-size charge corrections, 10 runs: 2 to 3 s each on 4 vCPUs (AMD EPYC), summing to 24 s.", "Its runs, timed or not, include those on the perfect crystal, and the semilocal search for the defect's structures."]}}